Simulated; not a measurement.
{"subject": "Diffusion of B as an interstitial along the coincidence interface of Si-terminated CoSi2(111) with β-Si3N4(0001)", "series": ["Interstitials diffusing along the coincidence interface of Si-terminated CoSi2(111) with β-Si3N4(0001), in which the moving element changes", "Diffusion of B as an interstitial along interfaces of CoSi2 (fluorite), in which the liner or cap changes"], "method": "Plane-wave PAW r²SCAN, at a cutoff of 510 eV, with no spin–orbit coupling, zero-point energy, tunnelling or entropy. The periodic cell has 116 sites and one defect, 7.5 Å from its images. Its size is fixed, as are the atoms at its second interface, 15.3 Å away through the CoSi2 and 12.0 Å on the other side. The perfect crystal's cell has 96 sites, and meshes that are about as dense. A learned potential proposed the defect's forms and the hops between them, some of several atoms at once, from 4.5 Å into the CoSi2, where heights are negative, to 1.0 Å beyond the interface. The guest wasn't tried on the sites of the Si3N4 or inside that, where it may lie lower. An optimiser of ours then relaxed on r²SCAN's forces the forms that might be lowest, and the forms and saddles of the lowest routes, aiming at 0.03 eV/Å, on 6 k-points and with a Gaussian smearing of 0.25 eV. Those runs had no spin. Hops in which atoms pass from site to site in a ring round the cell, or that take an antisite about half its width from the rest of the defect, were left out. Each relaxed hop was traced from end to end, in steps that move no atom by more than about 1 Å, so a short one may have no points but its ends and its top. No frequencies were calculated. Each energy is a single point on 42 k-points, with a search for lower electronic states, extrapolated from a smearing of 0.15 eV. There the program solves a few k-points and interpolates to the rest, and the search's trials take a coarser mesh. The other methods are such single points on r²SCAN's deciding structures, on 42 k-points, scaled to their own volume of CoSi2: PBEsol (480 eV, lengths × 0.9993) and RPBE (480 eV, lengths × 1.0144). Lengths, charges and moments are r²SCAN's. A route is a chain of hops that carries B on without end, at least partly along the named direction, and its migration barrier is its highest point over that defect's lowest form. Each migration barrier counts from the lowest state in its own cell, so where the interface binds the mover it can have a higher one than the crystal and still carry more.", "known_errors": "In random cases without a gap, a second search, twice as hard and on another potential, changed the easiest direction's value by 0.03 eV on average (2% of the mean value), and by over 0.1 eV in 4 of 32, and the other direction's by 0.02 eV on average (1% of the mean value), and by over 0.1 eV in 3 of 32. In tests, mostly of metals' grain boundaries, a new search in a cell of about twice the area changed the easiest direction's value by 0.15 eV on average (8% of the mean value), and by over 0.1 eV in 7 of 12, and the other direction's by 0.13 eV on average (6% of the mean value), and by over 0.1 eV in 3 of 11. One ordered boundary or interface at 0 K isn't a real one, which is more disordered and has many routes. ", "lab_check": "This sort missed its lab check, of activation energies along wires' interfaces. Differences between liners or caps were off by 0.39 eV, or 128% of their measured size. Real liners and caps are often amorphous, and ours are crystals.", "clean_interface": {"method": "r²SCAN", "surface_cells_of_wire_and_partner": [4, 1], "angle_between_their_shortest_lattice_vectors_deg": 0.0, "wire_strain_percent": 0, "partner_principal_strains_percent": [-1.2, -1.2], "wire_thickness_A": 15.3, "partner_thickness_A": 11.9, "wire_atoms_in_a_full_layer": 12, "wire_atoms_added_at_the_interface": 0, "wires_outer_layers": [{"atoms": 12, "spacing_from_the_partners_first_layer_A": 2.38}], "pairs_across_the_interface": {"Co-N": {"shortest_A": 2.93}, "Co-Si": {"shortest_A": 2.3, "within_2.84_A": {"pairs_per_nm2": 6.1, "mean_A": 2.3}}, "Si-N": {"shortest_A": 1.77, "within_2.18_A": {"pairs_per_nm2": 8.2, "mean_A": 1.8}}, "Si-Si": {"shortest_A": 2.6, "within_2.66_A": {"pairs_per_nm2": 6.1, "mean_A": 2.6}}}, "a_layer_of_the_wire": "It has 3 planes, over which its values are means. The outermost plane is 1.64 Å from the partner's first layer.", "work_of_parting_one_layer_within_the_wire_J_m2": 3.13, "found_by": "learned potentials' searches over translations and the number of the wire's formula units, with the lowest forms relaxed in r²SCAN. The orientation and termination were chosen, and the interface was kept sharp."}, "doubts": ["Some of these results are doubtful; see the notes after them."], "in_the_perfect_crystal": [{"defect": "B as an interstitial", "searched": {"PET-MAD": {"starts": 27, "forms": 3, "paths": 43}, "r²SCAN": {"forms": 3, "paths": 2, "further_tops_looked_at": 3}}, "forms": [{"form": "A", "B": {"neighbours_A": {"Si": [2.19, 2.24, 2.27, 2.28, 2.28, 2.32, 2.32, 2.32]}, "next_atom_beyond_those_A": 3.66, "Voronoi_volume_A3": 10.2, "Bader_charge_e": -1.62}, "antisites": ["B on Co"], "atoms_between_sites": ["Co"], "host_atoms_well_off_their_sites": 1, "over_the_lowest_form_eV": {"r²SCAN": 0.0}}, {"form": "B", "B": {"neighbours_A": {"Si": [1.87, 2.26, 2.27, 2.27], "Co": [2.05, 2.05, 2.05]}, "next_atom_beyond_those_A": 2.8, "Voronoi_volume_A3": 9.2, "Bader_charge_e": -0.98}, "over_the_lowest_form_eV": {"r²SCAN": 1.61}}, {"form": "C", "B": {"neighbours_A": {"Co": [1.84], "Si": [1.9]}, "next_atom_beyond_those_A": 2.27, "Voronoi_volume_A3": 11.7, "Bader_charge_e": -0.82}, "antisites": ["B on Si"], "atoms_between_sites": ["Si"], "host_atoms_well_off_their_sites": 1, "over_the_lowest_form_eV": {"r²SCAN": 2.42}}], "main_hops": [{"hop": 1, "between_forms": ["B", "B"], "atoms_that_move_A": [["B", 1.09]], "B_at_the_top": {"neighbours_A": {"Si": [2.01, 2.02], "Co": [2.05, 2.06]}, "next_atom_beyond_those_A": 2.5, "Voronoi_volume_A3": 9.5, "Bader_charge_e": -0.86}, "top_over_its_two_ends_eV": {"r²SCAN": [0.39, 0.39]}, "top_over_the_lowest_form_eV": {"r²SCAN": 2.0}}, {"hop": 2, "between_forms": ["B", "C"], "atoms_that_move_A": [["B", 1.26], ["Si", 1.16]], "B_at_the_top": {"neighbours_A": {"Co": [1.84], "Si": [1.9]}, "next_atom_beyond_those_A": 2.27, "Voronoi_volume_A3": 11.7, "Bader_charge_e": -0.82}, "top": "Its higher end, as no barrier was found between the two.", "top_over_its_two_ends_eV": {"r²SCAN": [0.81, -0.01]}, "top_over_the_lowest_form_eV": {"r²SCAN": 2.42}}], "lowest_route_in_any_direction": {"hops_in_a_repeat": 4, "repeat_A": 3.76, "highest_hop": 2, "migration_barrier_eV": {"r²SCAN": 2.42, "PBEsol": 2.4, "RPBE": 2.08}}}], "at_the_interface": [{"defect": "B as an interstitial", "searched": {"PET-MAD": {"starts": 89, "forms": 32, "paths": 270}, "r²SCAN": {"forms": 11, "paths": 7, "further_tops_looked_at": 20}}, "forms": [{"form": "A", "B": {"height_A": -1.51, "neighbours_A": {"Si": [2.17, 2.28, 2.29, 2.29, 2.32, 2.32, 2.32]}, "next_atom_beyond_those_A": 3.32, "Voronoi_volume_A3": 12.0, "Bader_charge_e": -1.36}, "antisites": ["B on Co"], "atoms_between_sites": ["Co"], "host_atoms_well_off_their_sites": 1, "over_the_lowest_form_eV": {"r²SCAN": 0.0}}, {"form": "B", "B": {"height_A": -1.45, "neighbours_A": {"Co": [1.84, 2.05], "Si": [1.91, 2.02, 2.13]}, "next_atom_beyond_those_A": 2.75, "Voronoi_volume_A3": 11.8, "Bader_charge_e": -1.47}, "atoms_between_sites": ["B", "Co"], "host_atoms_well_off_their_sites": 1, "over_the_lowest_form_eV": {"r²SCAN": 0.36}}, {"form": "C", "B": {"height_A": -1.01, "neighbours_A": {"Co": [1.84, 2.03], "Si": [1.93, 1.94, 2.1]}, "next_atom_beyond_those_A": 2.77, "Voronoi_volume_A3": 10.3, "Bader_charge_e": -1.72}, "over_the_lowest_form_eV": {"r²SCAN": 0.5}}, {"form": "D", "B": {"height_A": -0.99, "neighbours_A": {"Si": [1.91, 2.02, 2.18, 2.45], "Co": [1.94, 2.34]}, "next_atom_beyond_those_A": 2.74, "Voronoi_volume_A3": 10.9, "Bader_charge_e": -1.45}, "atoms_between_sites": ["B", "Co"], "host_atoms_well_off_their_sites": 1, "over_the_lowest_form_eV": {"r²SCAN": 0.68}}, {"form": "E", "B": {"height_A": -0.86, "neighbours_A": {"Si": [1.89, 2.35, 2.35, 2.35], "Co": [2.1, 2.1, 2.1]}, "next_atom_beyond_those_A": 3.04, "Voronoi_volume_A3": 11.0, "Bader_charge_e": -1.01}, "over_the_lowest_form_eV": {"r²SCAN": 0.8}}], "main_hops": [{"hop": 1, "between_forms": ["B", "C"], "atoms_that_move_A": [["Co", 1.02]], "Co_at_the_top": {"height_A": -1.68, "neighbours_A": {"B": [1.83]}, "next_atom_beyond_those_A": 2.2, "Voronoi_volume_A3": 11.6, "Bader_charge_e": -0.73}, "top_over_its_two_ends_eV": {"r²SCAN": [0.42, 0.28]}, "top_over_the_lowest_form_eV": {"r²SCAN": 0.78}}, {"hop": 2, "between_forms": ["B", "D"], "atoms_that_move_A": [["B", 1.56], ["Co", 1.21], ["Si", 1.1], ["Co", 1.08]], "B_at_the_top": {"height_A": -0.81, "neighbours_A": {"Si": [1.89, 2.0, 2.06], "Co": [1.97, 2.14]}, "next_atom_beyond_those_A": 2.61, "Voronoi_volume_A3": 10.3, "Bader_charge_e": -1.74}, "top_over_its_two_ends_eV": {"r²SCAN": [0.54, 0.22]}, "top_over_the_lowest_form_eV": {"r²SCAN": 0.9}}, {"hop": 3, "between_forms": ["B", "C"], "atoms_that_move_A": [["B", 1.98]], "B_at_the_top": {"height_A": -1.42, "neighbours_A": {"Co": [1.76], "Si": [1.97, 2.06]}, "next_atom_beyond_those_A": 2.37, "Voronoi_volume_A3": 12.4, "Bader_charge_e": -0.96}, "top_over_its_two_ends_eV": {"r²SCAN": [0.67, 0.53]}, "top_over_the_lowest_form_eV": {"r²SCAN": 1.03}}, {"hop": 4, "between_forms": ["E", "D"], "atoms_that_move_A": [["B", 2.28], ["Co", 1.08]], "B_at_the_top": {"height_A": -1.09, "neighbours_A": {"Co": [1.83, 1.86], "Si": [1.9, 1.93]}, "next_atom_beyond_those_A": 2.69, "Voronoi_volume_A3": 11.2, "Bader_charge_e": -1.33}, "top_over_its_two_ends_eV": {"r²SCAN": [0.6, 0.72]}, "top_over_the_lowest_form_eV": {"r²SCAN": 1.4}}], "lowest_route_along_[-101]": {"hops_in_a_repeat": 6, "repeat_A": {"[-101]": 3.76, "[1-21]": 6.51}, "highest_hop": 4, "migration_barrier_eV": {"r²SCAN": 1.4, "PBEsol": 1.41, "RPBE": 1.03}}, "lowest_route_along_[1-21]": {"hops_in_a_repeat": 6, "repeat_A": {"[-101]": 3.76, "[1-21]": 6.51}, "highest_hop": 4, "migration_barrier_eV": {"r²SCAN": 1.4, "PBEsol": 1.41, "RPBE": 1.03}}}], "result": {"in the perfect crystal": {"migration_barrier_eV": {"r²SCAN": 2.42, "PBEsol": 2.4, "RPBE": 2.08}}, "along [-101]": {"migration_barrier_eV": {"r²SCAN": 1.4, "PBEsol": 1.41, "RPBE": 1.03}}, "along [1-21]": {"migration_barrier_eV": {"r²SCAN": 1.4, "PBEsol": 1.41, "RPBE": 1.03}}, "segregation_energy_eV_negative_if_bound": {"r²SCAN": -0.03, "PBEsol": 0.01, "RPBE": 0.1}, "easiest_top_over_the_lowest_state_in_the_perfect_crystal_eV": {"r²SCAN": 1.37, "PBEsol": 1.42, "RPBE": 1.14}, "easiest_direction_less_the_perfect_crystal_eV": {"r²SCAN": -1.01, "PBEsol": -0.98, "RPBE": -1.05}, "agreement": "The methods agree on the sign. In r²SCAN, PBEsol and RPBE the migration barrier is lower along the interface. They span 0.07 eV, or 7% of the largest.", "with_the_segregation_energy_counted": {"about": "That difference plus the segregation energy is the change in the activation energy of the flux that this defect carries, while it's dilute and in equilibrium with the perfect crystal. A strongly bound one soon fills its sites, and then gains less. Another defect may carry more.", "easiest_direction_less_the_perfect_crystal_eV": {"r²SCAN": -1.05, "PBEsol": -0.97, "RPBE": -0.94}, "agreement": "The methods agree on the sign. In r²SCAN, PBEsol and RPBE that flux has a lower activation energy along the interface. They span 0.11 eV, or 10% of the largest."}, "log10_rates": {"about": "The common logarithm of (kT/h) exp(−E/kT), per second, with that migration barrier as E. The prefactor is assumed, and entropies and correlation are left out, so it may be off by a few powers of ten. It's for a defect that is already there.", "at_100_C": {"easiest direction": {"r²SCAN": -6.0, "PBEsol": -6.2, "RPBE": -1.0, "spread": 5.2}, "perfect crystal": {"r²SCAN": -19.8, "PBEsol": -19.5, "RPBE": -15.2, "spread": 4.6}}, "at_400_C": {"easiest direction": {"r²SCAN": 2.7, "PBEsol": 2.6, "RPBE": 5.4, "spread": 2.8}, "perfect crystal": {"r²SCAN": -5.0, "PBEsol": -4.8, "RPBE": -2.4, "spread": 2.6}}}}, "structures": {"of": "B as an interstitial, at the interface, relaxed in r²SCAN", "cell_A": [[7.5171, 0.0, 0.0], [-3.7586, 6.51, 0.0], [3.7586, -2.17, 27.2728]], "interface_at_z_A": 13.64, "symbols": "Si Si Si Si Co Co Co Co Si Si Si Si Si Si Si N N N N Si Si Si N N N N Si Si Si Si Co Co Co Co Si Si Si Si Si Si Si Si Co Co Co Co Si Si Si Si Si Si Si Si Co Co Co Co Si Si Si Si Si Si Si Si Co Co Co Co Si Si Si Si Si Si Si N N N N Si Si Si N N N N Si Si Si N N N N Si Si Si N N N N Si Si Si N N N N Si Si Si N N N N B", "lowest_form_A": [[5.54, -0.91, 26.28], [3.76, 2.17, 26.64], [9.3, -1.26, 26.28], [7.71, 2.17, 26.28], [-0.0, 4.34, 27.21], [9.51, 0.84, 27.04], [7.25, -2.15, 27.04], [5.78, 1.31, 27.04], [0.17, 2.18, 0.62], [-1.96, 5.28, 0.62], [3.76, 2.17, 0.52], [1.78, 5.57, 0.62], [7.67, 2.65, 23.22], [5.14, -1.19, 23.22], [9.73, -1.46, 23.22], [-0.0, 4.34, 23.22], [6.12, 1.93, 23.26], [2.78, 4.34, 23.26], [2.37, 0.25, 23.26], [3.59, 3.98, 24.78], [2.27, 1.12, 24.78], [5.4, 1.41, 24.78], [3.76, 2.17, 24.77], [8.94, -1.88, 24.66], [8.43, 2.18, 24.66], [5.17, -0.29, 24.66], [3.7, 0.01, 2.1], [1.92, 3.3, 2.1], [7.51, -0.0, 2.19], [5.65, 3.2, 2.1], [-1.91, 5.38, 2.89], [0.05, 2.17, 2.89], [1.86, 5.47, 2.89], [3.76, 2.17, 2.84], [1.9, 1.07, 3.66], [-0.0, 4.34, 3.66], [5.64, 1.12, 3.66], [3.73, 4.33, 3.66], [1.89, 5.44, 5.19], [3.76, 2.17, 5.08], [-1.89, 5.43, 5.19], [0.01, 2.16, 5.19], [0.0, 4.34, 5.95], [1.92, 1.11, 6.0], [3.76, 4.3, 6.0], [5.6, 1.11, 6.0], [3.75, -0.09, 6.71], [1.8, 3.3, 6.71], [7.52, 0.0, 6.73], [5.72, 3.3, 6.71], [3.8, 4.44, 8.29], [5.71, 1.02, 8.29], [0.01, 4.34, 8.28], [1.79, 1.07, 8.29], [1.97, 3.27, 9.04], [3.71, 0.07, 9.04], [5.62, 3.18, 9.04], [7.52, 0.0, 9.07], [1.87, 5.48, 9.81], [3.76, 2.17, 9.96], [-1.91, 5.39, 9.81], [0.06, 2.16, 9.81], [5.7, 3.15, 11.31], [7.52, 0.0, 11.36], [1.95, 3.36, 11.31], [3.64, 0.01, 11.31], [3.76, 2.17, 7.49], [5.53, -0.88, 12.13], [0.24, 2.17, 12.13], [5.52, 5.22, 12.13], [3.6, 4.32, 12.89], [5.71, 1.24, 12.89], [0.01, 4.34, 12.56], [1.98, 0.95, 12.89], [0.13, 2.53, 14.4], [5.27, -1.15, 14.4], [5.89, 5.14, 14.4], [0.0, 4.34, 14.42], [6.06, 1.89, 14.51], [2.86, 4.3, 14.51], [2.37, 0.32, 14.51], [3.62, 3.86, 15.96], [2.37, 1.2, 15.96], [5.3, 1.45, 15.96], [3.76, 2.17, 15.98], [5.16, 4.61, 15.91], [0.95, 2.17, 15.91], [5.17, -0.26, 15.91], [0.18, 2.64, 17.39], [5.14, -1.16, 17.38], [5.95, 5.04, 17.39], [0.0, 4.34, 17.37], [6.14, 1.93, 17.4], [2.78, 4.35, 17.4], [2.36, 0.24, 17.4], [3.56, 3.87, 18.87], [2.38, 1.15, 18.87], [5.33, 1.49, 18.87], [3.76, 2.17, 18.88], [5.13, 4.58, 18.84], [0.99, 2.16, 18.84], [5.16, -0.22, 18.84], [7.72, 2.64, 20.31], [5.13, -1.14, 20.31], [9.7, -1.49, 20.31], [-0.0, 4.34, 20.3], [6.14, 1.94, 20.33], [2.77, 4.36, 20.33], [2.36, 0.22, 20.33], [3.57, 3.87, 21.8], [2.38, 1.16, 21.8], [5.32, 1.48, 21.8], [3.76, 2.17, 21.8], [5.13, 4.58, 21.77], [0.98, 2.15, 21.77], [5.16, -0.23, 21.77], [3.76, 2.18, 12.12]], "top_of_the_easiest_route_A": [[5.54, -0.91, 26.28], [3.76, 2.17, 26.64], [9.3, -1.26, 26.28], [7.71, 2.17, 26.28], [-0.0, 4.34, 27.21], [9.51, 0.84, 27.04], [7.25, -2.15, 27.04], [5.78, 1.31, 27.04], [0.17, 2.18, 0.62], [-1.96, 5.28, 0.62], [3.76, 2.17, 0.52], [1.78, 5.57, 0.62], [7.67, 2.65, 23.22], [5.14, -1.19, 23.22], [9.73, -1.46, 23.22], [-0.0, 4.34, 23.22], [6.12, 1.93, 23.26], [2.78, 4.34, 23.26], [2.37, 0.25, 23.26], [3.59, 3.98, 24.78], [2.27, 1.12, 24.78], [5.4, 1.41, 24.78], [3.76, 2.17, 24.77], [8.94, -1.88, 24.66], [8.43, 2.18, 24.66], [5.17, -0.29, 24.66], [3.71, 0.0, 2.09], [1.92, 3.28, 2.1], [7.52, -0.01, 2.19], [5.65, 3.19, 2.09], [-1.89, 5.37, 2.86], [0.06, 2.17, 2.86], [1.85, 5.45, 2.86], [3.76, 2.16, 2.85], [1.9, 1.05, 3.63], [0.01, 4.33, 3.62], [5.66, 1.1, 3.62], [3.74, 4.32, 3.63], [1.89, 5.4, 5.16], [3.78, 2.14, 5.15], [-1.87, 5.4, 5.16], [0.02, 2.14, 5.16], [0.01, 4.31, 5.9], [1.9, 1.07, 5.91], [3.77, 4.3, 5.91], [5.65, 1.06, 5.9], [3.78, -0.02, 6.67], [1.9, 3.23, 6.68], [7.54, -0.03, 6.66], [5.66, 3.22, 6.67], [3.81, 4.29, 8.19], [5.66, 1.02, 8.18], [0.01, 4.3, 8.18], [1.9, 1.1, 8.19], [1.88, 3.3, 9.0], [3.75, -0.04, 8.96], [5.69, 3.16, 8.98], [7.57, -0.05, 8.93], [1.89, 5.48, 9.74], [3.75, 2.14, 9.69], [-1.82, 5.32, 9.71], [0.06, 2.11, 9.77], [5.65, 3.1, 11.22], [7.7, -0.18, 11.1], [1.92, 3.46, 11.25], [3.64, 0.01, 11.22], [3.61, 2.21, 11.95], [5.6, -0.75, 12.2], [0.3, 2.11, 12.23], [5.58, 5.17, 12.11], [3.59, 4.27, 12.92], [5.2, 1.55, 13.16], [0.05, 4.35, 12.55], [2.07, 0.88, 12.94], [0.11, 2.54, 14.45], [5.26, -1.12, 14.46], [5.86, 5.09, 14.42], [0.02, 4.36, 14.43], [5.97, 2.1, 14.64], [2.84, 4.35, 14.55], [2.32, 0.27, 14.57], [3.58, 3.88, 16.0], [2.33, 1.18, 16.0], [5.26, 1.51, 16.06], [3.7, 2.18, 16.03], [5.14, 4.59, 15.95], [0.91, 2.15, 15.94], [5.17, -0.2, 15.95], [0.17, 2.66, 17.42], [5.13, -1.13, 17.41], [5.94, 5.04, 17.41], [-0.01, 4.36, 17.38], [6.12, 1.96, 17.48], [2.76, 4.37, 17.43], [2.34, 0.23, 17.44], [3.54, 3.88, 18.89], [2.37, 1.15, 18.89], [5.31, 1.51, 18.92], [3.74, 2.18, 18.91], [5.12, 4.58, 18.87], [0.98, 2.17, 18.87], [5.14, -0.2, 18.87], [7.71, 2.65, 20.33], [5.12, -1.14, 20.33], [9.69, -1.49, 20.32], [-0.01, 4.35, 20.31], [6.14, 1.94, 20.36], [2.76, 4.36, 20.35], [2.35, 0.22, 20.35], [3.56, 3.87, 21.8], [2.37, 1.16, 21.8], [5.32, 1.48, 21.81], [3.75, 2.17, 21.82], [5.13, 4.58, 21.78], [0.98, 2.16, 21.78], [5.15, -0.22, 21.78], [3.03, 7.14, 12.55]]}, "notes_on_the_results": {"doubts": ["For B as an interstitial, at the interface: its lowest form has an atom on another element's site, and might come apart. Such forms weren't sought systematically, so other cells may have one that was missed. In r²SCAN, at the relaxations' settings, it lies 0.28 eV under the lowest relaxed form with none, from which its barriers would be that much lower. Its routes don't pass that form, so its barriers assume equilibrium between the forms, and leaving it may take more.", "For B as an interstitial, at the interface: its lowest form also has Co of the clean cell over 0.7 Å from any site, as when the guest pushes an atom aside or takes its place, or the other material flexes.", "For B as an interstitial, in the perfect crystal: its lowest form has an atom on another element's site, and might come apart. Such forms weren't sought systematically, so other cells may have one that was missed. In r²SCAN, at the relaxations' settings, it lies 1.57 eV under the lowest relaxed form with none, from which its barriers would be that much lower. Its routes don't pass that form, so its barriers assume equilibrium between the forms, and leaving it may take more.", "For B as an interstitial, in the perfect crystal: its route in any direction passes a form with an atom on another element's site, and such routes weren't sought systematically.", "For B as an interstitial, in the perfect crystal: its lowest form also has Co of the clean cell over 0.7 Å from any site, as when the guest pushes an atom aside or takes its place.", "This cell is only 7.5 Å wide, so its energies depend on the coverage. "]}, "run_times": ["search for forms and paths on the learned potential PET-MAD, 3 runs (97 to 117 atoms): 2 to 2,384 s each on 16 vCPUs (AMD EPYC, Intel Xeon).", "r²SCAN relaxations of forms, paths and saddles in the DFT code, 10 runs (117 atoms): 10 to 204 s each on one H100.", "force constants on the learned potential PET-MAD, from which DFT's optimiser starts, 7 runs (117 atoms): 41 to 173 s each on 8 vCPUs (AMD EPYC, Intel Xeon).", "search for forms and paths on the learned potential PET-MAD, 15 runs (97 to 117 atoms): 2 to 807 s each on 8 vCPUs (AMD EPYC, Intel Xeon).", "r²SCAN single point, with a search for lower electronic states, in the DFT code, 16 runs (96 to 117 atoms): 340 to 1,329 s each on 8 vCPUs (AMD EPYC, AMD EPYC 9755, Intel Xeon).", "PBEsol stresses of the perfect crystal, for its lattice, in the DFT code (3 atoms): 6 s on 16 vCPUs (AMD EPYC).", "PBEsol single point, with a search for lower electronic states, in the DFT code, 6 runs (96 to 117 atoms): 219 to 554 s each on 8 vCPUs (AMD EPYC, AMD EPYC 9755).", "RPBE stresses of the perfect crystal, for its lattice, in the DFT code (3 atoms): 6 s on 16 vCPUs (AMD EPYC).", "RPBE single point, with a search for lower electronic states, in the DFT code, 6 runs (96 to 117 atoms): 174 to 594 s each on 8 vCPUs (AMD EPYC, AMD EPYC 9755).", "r²SCAN relaxations of forms, paths and saddles in the DFT code, 7 runs (97 atoms): 127 to 658 s each on 8 vCPUs (AMD EPYC, AMD EPYC 9755, Intel Xeon, Intel Xeon 6975P-C)."]}